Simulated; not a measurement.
{"formula": "Na3OBr", "space_group": "Pm-3m", "property": "Bader charges", "method": {"name": "r²SCAN, with Bader's analysis of the density", "program": "our DFT code", "known_error": "In our tests on over 100 crystals, our DFT code's and VASP's mean charges of an element differed by 0.01 e in the median, and by about 0.3 e at most, in perchlorates, where our DFT code's match a calculation with all the electrons."}, "notes": ["A Bader charge is not an oxidation state: in a salt it's usually smaller, and in an alloy it also counts how the atoms share the space.", "Our own script averages the atoms' charges, and gives any maximum of the density on a bond between two like atoms of a non-metal or metalloid to those atoms.", "The remaining notes are on the crystal's structure and ground state.", "The gap in r²SCAN is typically 20 to 30% too narrow, by our tests."], "structure": {"cell": {"a": 4.536}, "sites": [["Na", "3c", 0, 0.5, 0.5], ["O", "1b", 0.5, 0.5, 0.5], ["Br", "1a", 0, 0, 0]], "relaxed_in": "r²SCAN", "starting_structure": "a calculated one from the Materials Project"}, "values": {"mean_charges_e": {"Na": 0.85, "O": -1.62, "Br": -0.92}, "mean_basin_volumes_Å3": {"Na": 9.4, "O": 21.8, "Br": 43.1}}, "ground_state": {"method": "r²SCAN", "program": "our DFT code", "energy_above_hull_meV_per_atom": 0, "magnetic_order": "none"}, "run_times": {"this_property": ["Our DFT code, r²SCAN single point with Bader charges (5 atoms, 500 k-points): 6 s on 4 vCPUs (Intel Xeon)."]}}